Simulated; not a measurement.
{"series": "XPS lines: Br, at the dangling bond that H102 leaves in a stack of HfO₂/SiO₂ on Si(001), and in stacks of the same bonding, by the channel's share of Ge", "what_changes": "the channel's share of Ge. The atom with the hole differs too, as each member says", "about": "These values are gathered from the members' own records, and the series may have further members that aren't given here. A pair of members is compared in the methods that have both. The methods disagree on it if two put it in opposite orders, each by more than any stated margin, and it's otherwise too close to tell if one is within that margin. Signs are counted likewise. A percentage is null where the mean size is within the margin. Agreement between methods doesn't show that they're right.", "quantities": [{"quantity": "the added atom's Br 3d₅/₂ binding energy from the valence edge of the first layer, in eV, with the defect in charge 0", "methods_and_checks": [{"for": ["0%: a dangling bond on Si, backed by two Si and one O, with Br (built at H102), 0.2 Å into the Si from interface 1: Br290, added, with bonds to one Si"], "about": "XPS binding energies by ΔSCF in VASP 6.6.1, with plane waves to 420 eV and PAW potentials, in the screened hybrid HSE06, the meta-GGA r²SCAN and the GGA PBEsol, each self-consistent. A binding energy is the total energy with one core electron taken from one atom, less the ground state's, with the atoms held. The valence electrons relax about the hole. The hole is spherical and has no spin, and the other core electrons are frozen, so there are no multiplets, spin–orbit splittings, satellites or widths. The structures were relaxed beforehand in our DFT code's HSE06. The runs have the one k-point (¼, ¼, ¼). The electron leaves the cell, and the hole's periodic images are removed by this study's own solution of Komsa and Pasquarello's model, with the layers' calculated optical permittivities. That leaves a lone hole at its nearest interface, with the thick layer on each side going on for ever, and with any layer of under 8.5 Å between them as it is. No layer has free carriers. The defect has the lowest form that a search found near its site, from starts that were built by rule or proposed by learned potentials. It's named as it was built, and its bonds show what it became. Only a few of the added and near atoms have a hole. Most near ones were picked for a bond to an added atom or for the largest change of their potential in our DFT code, so they aren't typical. Each charge has the spin that a search for lower electronic states found in our DFT code, and keeps it with the hole. Of the charges that stayed at the defect, those given are up to three that HSE06 has lowest as the Fermi level crosses the gap of Si, with the one at its top, and the neutral one of a bare O vacancy. None under −4 was tried, and those over +4 only for some impurities and added protons. The defect's own images are removed by that model too, with static permittivities, and its cell is lined up with the clean stack at the far atoms. Each binding energy is calculated as a difference from the same line in a gas, and put on an absolute scale by the measured Br 3d₅/₂ at 77.19 eV in HBr (as given in Jolly and Perry, Lawrence Berkeley Laboratory report LBL-2565, 1974, on an old scale that is probably about 0.2 eV low). A shift uses no measured value. The valence edge of Si is its bulk's, at the layer's middle in the clean stack, in each functional's own bands, and a crystal's includes spin–orbit coupling. Its distance from this cell's last filled level is our DFT code's, with r²SCAN's for PBEsol. A measurement from the Fermi level is higher by that level's height over the edge. Against measurements, this study's HSE06 values (r²SCAN's at metals) were off on average by 0.32 eV (28.4%) in 55 shifts of atoms at interfaces or defects (with the right sign in 50 of the 51 of 0.3 eV or more), 0.33 eV (12.1%) in 16 shifts between layers (with the right sign in 16 of the 16 of 0.3 eV or more) and 0.42 eV (42% of a typical shift of 1 eV) in 38 lines counted from another element's or from a metal's Fermi level. Our marks are 25% with nine right signs in ten for each of the first two groups, and 0.5 eV for the third. By those, the first misses. Without GeO₂'s values, whose miss led us to change Ge's PAW file, the first group was 0.29 eV (26.6%) off, and the first misses. 49 more measured values have no calculated one. A measured peak's assignment to a bonding is itself often inferred, and some were measured on another shell, as Ga's and Ge's 3d. As a test of the frozen core, HSE06's shifts between gas molecules were set against all-electron ΔSCF in PySCF: Br 3d wasn't tested. Each value is one atom's, in one small model, and atoms of one bonding differ by a few tenths of an eV in a glass. The core is frozen but for the hole."}, {"for": ["25%: a dangling bond on Si, backed by one Ge, one O and one Si, with Br (built at H102), 0.2 Å into the Si₀.₇₅Ge₀.₂₅ from interface 1: Br290, added, with bonds to one Si"], "about": "XPS binding energies by ΔSCF in VASP 6.6.1, with plane waves to 420 eV and PAW potentials, in the screened hybrid HSE06, the meta-GGA r²SCAN and the GGA PBEsol, each self-consistent. A binding energy is the total energy with one core electron taken from one atom, less the ground state's, with the atoms held. The valence electrons relax about the hole. The hole is spherical and has no spin, and the other core electrons are frozen, so there are no multiplets, spin–orbit splittings, satellites or widths. The structures were relaxed beforehand in our DFT code's HSE06. The runs have the one k-point (¼, ¼, ¼). The electron leaves the cell, and the hole's periodic images are removed by this study's own solution of Komsa and Pasquarello's model, with the layers' calculated optical permittivities. That leaves a lone hole at its nearest interface, with the thick layer on each side going on for ever, and with any layer of under 8.5 Å between them as it is. No layer has free carriers. The defect has the lowest form that a search found near its site, from starts that were built by rule or proposed by learned potentials. It's named as it was built, and its bonds show what it became. Only a few of the added and near atoms have a hole. Most near ones were picked for a bond to an added atom or for the largest change of their potential in our DFT code, so they aren't typical. Each charge has the spin that a search for lower electronic states found in our DFT code, and keeps it with the hole. Of the charges that stayed at the defect, those given are up to three that HSE06 has lowest as the Fermi level crosses the gap of Si₀.₇₅Ge₀.₂₅, with the one at its top, and the neutral one of a bare O vacancy. None under −4 was tried, and those over +4 only for some impurities and added protons. The defect's own images are removed by that model too, with static permittivities, and its cell is lined up with the clean stack at the far atoms. Each binding energy is calculated as a difference from the same line in a gas, and put on an absolute scale by the measured Br 3d₅/₂ at 77.19 eV in HBr (as given in Jolly and Perry, Lawrence Berkeley Laboratory report LBL-2565, 1974, on an old scale that is probably about 0.2 eV low). A shift uses no measured value. The valence edge of Si₀.₇₅Ge₀.₂₅ is its bulk's, at the layer's middle in the clean stack, in each functional's own bands, and a crystal's includes spin–orbit coupling. Its distance from this cell's last filled level is our DFT code's, with r²SCAN's for PBEsol. A measurement from the Fermi level is higher by that level's height over the edge. Against measurements, this study's HSE06 values (r²SCAN's at metals) were off on average by 0.32 eV (28.4%) in 55 shifts of atoms at interfaces or defects (with the right sign in 50 of the 51 of 0.3 eV or more), 0.33 eV (12.1%) in 16 shifts between layers (with the right sign in 16 of the 16 of 0.3 eV or more) and 0.42 eV (42% of a typical shift of 1 eV) in 38 lines counted from another element's or from a metal's Fermi level. Our marks are 25% with nine right signs in ten for each of the first two groups, and 0.5 eV for the third. By those, the first misses. Without GeO₂'s values, whose miss led us to change Ge's PAW file, the first group was 0.29 eV (26.6%) off, and the first misses. 49 more measured values have no calculated one. A measured peak's assignment to a bonding is itself often inferred, and some were measured on another shell, as Ga's and Ge's 3d. As a test of the frozen core, HSE06's shifts between gas molecules were set against all-electron ΔSCF in PySCF: Br 3d wasn't tested. Each value is one atom's, in one small model, and atoms of one bonding differ by a few tenths of an eV in a glass. The core is frozen but for the hole."}], "members": [{"member": "0%: a dangling bond on Si, backed by two Si and one O, with Br (built at H102), 0.2 Å into the Si from interface 1: Br290, added, with bonds to one Si", "HSE06": 68.6, "r²SCAN": 68.88, "PBEsol": 69.03}, {"member": "25%: a dangling bond on Si, backed by one Ge, one O and one Si, with Br (built at H102), 0.2 Å into the Si₀.₇₅Ge₀.₂₅ from interface 1: Br290, added, with bonds to one Si", "HSE06": 68.83, "r²SCAN": 69.08, "PBEsol": 69.22}], "agreement": {"margin": 0.1, "all methods": {"on_each_member's_sign": {"agree": 2, "disagree": 0}, "on_each_pair's_order": {"agree": 1, "disagree": 0}}, "r²SCAN against HSE06": {"on_each_member's_sign": {"agree": 2, "disagree": 0}, "on_each_pair's_order": {"agree": 1, "disagree": 0}, "mean_difference": 0.265, "mean_absolute_difference_as_percent_of_the_mean_size": 0.4, "mean_absolute_difference_in_changes_between_members_as_percent_of_their_mean_size": 13.0}, "PBEsol against HSE06": {"on_each_member's_sign": {"agree": 2, "disagree": 0}, "on_each_pair's_order": {"agree": 1, "disagree": 0}, "mean_difference": 0.41, "mean_absolute_difference_as_percent_of_the_mean_size": 0.6, "mean_absolute_difference_in_changes_between_members_as_percent_of_their_mean_size": 17.4}}}, {"quantity": "the change that the defect makes in an atom's O 1s binding energy, in eV, with the defect in charge 0", "methods_and_checks": [{"for": ["0%: a dangling bond on Si, backed by two Si and one O, with Br (built at H102), 0.2 Å into the Si from interface 1: O97, 2.4 Å from the defect's centre, with bonds to two Si"], "about": "XPS binding energies by ΔSCF in VASP 6.6.1, with plane waves to 420 eV and PAW potentials, in the screened hybrid HSE06, the meta-GGA r²SCAN and the GGA PBEsol, each self-consistent. A binding energy is the total energy with one core electron taken from one atom, less the ground state's, with the atoms held. The valence electrons relax about the hole. The hole is spherical and has no spin, and the other core electrons are frozen, so there are no multiplets, spin–orbit splittings, satellites or widths. The structures were relaxed beforehand in our DFT code's HSE06. The runs have the one k-point (¼, ¼, ¼). The electron leaves the cell, and the hole's periodic images are removed by this study's own solution of Komsa and Pasquarello's model, with the layers' calculated optical permittivities. That leaves a lone hole at its nearest interface, with the thick layer on each side going on for ever, and with any layer of under 8.5 Å between them as it is. No layer has free carriers. The defect has the lowest form that a search found near its site, from starts that were built by rule or proposed by learned potentials. It's named as it was built, and its bonds show what it became. Only a few of the added and near atoms have a hole. Most near ones were picked for a bond to an added atom or for the largest change of their potential in our DFT code, so they aren't typical. Each charge has the spin that a search for lower electronic states found in our DFT code, and keeps it with the hole. Of the charges that stayed at the defect, those given are up to three that HSE06 has lowest as the Fermi level crosses the gap of Si, with the one at its top, and the neutral one of a bare O vacancy. None under −4 was tried, and those over +4 only for some impurities and added protons. The defect's own images are removed by that model too, with static permittivities, and its cell is lined up with the clean stack at the far atoms. Each binding energy is calculated as a difference from the same line in a gas, and put on an absolute scale by the measured O 1s at 539.9 eV in H₂O (as given in Huang, J. Chem. Theory Comput., 20, 7990, 2024). A shift uses no measured value. The valence edge of Si is its bulk's, at the layer's middle in the clean stack, in each functional's own bands, and a crystal's includes spin–orbit coupling. Its distance from this cell's last filled level is our DFT code's, with r²SCAN's for PBEsol. A measurement from the Fermi level is higher by that level's height over the edge. Against measurements, this study's HSE06 values (r²SCAN's at metals) were off on average by 0.32 eV (28.4%) in 55 shifts of atoms at interfaces or defects (with the right sign in 50 of the 51 of 0.3 eV or more), 0.33 eV (12.1%) in 16 shifts between layers (with the right sign in 16 of the 16 of 0.3 eV or more) and 0.42 eV (42% of a typical shift of 1 eV) in 38 lines counted from another element's or from a metal's Fermi level. Our marks are 25% with nine right signs in ten for each of the first two groups, and 0.5 eV for the third. By those, the first misses. Without GeO₂'s values, whose miss led us to change Ge's PAW file, the first group was 0.29 eV (26.6%) off, and the first misses. 49 more measured values have no calculated one. A measured peak's assignment to a bonding is itself often inferred, and some were measured on another shell, as Ga's and Ge's 3d. Of the shifts in the first two groups, O's 12 were 0.50 eV (32.1%) off. As a test of the frozen core, HSE06's shifts between gas molecules were set against all-electron ΔSCF in PySCF: O 1s was, on average over 15 shifts, 0.02 eV (1%) off. Each value is one atom's, in one small model, and atoms of one bonding differ by a few tenths of an eV in a glass. The core is frozen but for the hole."}, {"for": ["25%: a dangling bond on Si, backed by one Ge, one O and one Si, with Br (built at H102), 0.2 Å into the Si₀.₇₅Ge₀.₂₅ from interface 1: O97, 2.4 Å from the defect's centre, with bonds to two Si"], "about": "XPS binding energies by ΔSCF in VASP 6.6.1, with plane waves to 420 eV and PAW potentials, in the screened hybrid HSE06, the meta-GGA r²SCAN and the GGA PBEsol, each self-consistent. A binding energy is the total energy with one core electron taken from one atom, less the ground state's, with the atoms held. The valence electrons relax about the hole. The hole is spherical and has no spin, and the other core electrons are frozen, so there are no multiplets, spin–orbit splittings, satellites or widths. The structures were relaxed beforehand in our DFT code's HSE06. The runs have the one k-point (¼, ¼, ¼). The electron leaves the cell, and the hole's periodic images are removed by this study's own solution of Komsa and Pasquarello's model, with the layers' calculated optical permittivities. That leaves a lone hole at its nearest interface, with the thick layer on each side going on for ever, and with any layer of under 8.5 Å between them as it is. No layer has free carriers. The defect has the lowest form that a search found near its site, from starts that were built by rule or proposed by learned potentials. It's named as it was built, and its bonds show what it became. Only a few of the added and near atoms have a hole. Most near ones were picked for a bond to an added atom or for the largest change of their potential in our DFT code, so they aren't typical. Each charge has the spin that a search for lower electronic states found in our DFT code, and keeps it with the hole. Of the charges that stayed at the defect, those given are up to three that HSE06 has lowest as the Fermi level crosses the gap of Si₀.₇₅Ge₀.₂₅, with the one at its top, and the neutral one of a bare O vacancy. None under −4 was tried, and those over +4 only for some impurities and added protons. The defect's own images are removed by that model too, with static permittivities, and its cell is lined up with the clean stack at the far atoms. Each binding energy is calculated as a difference from the same line in a gas, and put on an absolute scale by the measured O 1s at 539.9 eV in H₂O (as given in Huang, J. Chem. Theory Comput., 20, 7990, 2024). A shift uses no measured value. The valence edge of Si₀.₇₅Ge₀.₂₅ is its bulk's, at the layer's middle in the clean stack, in each functional's own bands, and a crystal's includes spin–orbit coupling. Its distance from this cell's last filled level is our DFT code's, with r²SCAN's for PBEsol. A measurement from the Fermi level is higher by that level's height over the edge. Against measurements, this study's HSE06 values (r²SCAN's at metals) were off on average by 0.32 eV (28.4%) in 55 shifts of atoms at interfaces or defects (with the right sign in 50 of the 51 of 0.3 eV or more), 0.33 eV (12.1%) in 16 shifts between layers (with the right sign in 16 of the 16 of 0.3 eV or more) and 0.42 eV (42% of a typical shift of 1 eV) in 38 lines counted from another element's or from a metal's Fermi level. Our marks are 25% with nine right signs in ten for each of the first two groups, and 0.5 eV for the third. By those, the first misses. Without GeO₂'s values, whose miss led us to change Ge's PAW file, the first group was 0.29 eV (26.6%) off, and the first misses. 49 more measured values have no calculated one. A measured peak's assignment to a bonding is itself often inferred, and some were measured on another shell, as Ga's and Ge's 3d. Of the shifts in the first two groups, O's 12 were 0.50 eV (32.1%) off. As a test of the frozen core, HSE06's shifts between gas molecules were set against all-electron ΔSCF in PySCF: O 1s was, on average over 15 shifts, 0.02 eV (1%) off. Each value is one atom's, in one small model, and atoms of one bonding differ by a few tenths of an eV in a glass. The core is frozen but for the hole."}], "members": [{"member": "0%: a dangling bond on Si, backed by two Si and one O, with Br (built at H102), 0.2 Å into the Si from interface 1: O97, 2.4 Å from the defect's centre, with bonds to two Si", "HSE06": 0.18, "r²SCAN": 0.17, "PBEsol": 0.15}, {"member": "25%: a dangling bond on Si, backed by one Ge, one O and one Si, with Br (built at H102), 0.2 Å into the Si₀.₇₅Ge₀.₂₅ from interface 1: O97, 2.4 Å from the defect's centre, with bonds to two Si", "HSE06": 0.17, "r²SCAN": 0.16, "PBEsol": 0.14}], "agreement": {"margin": 0.1, "all methods": {"on_each_member's_sign": {"agree": 2, "disagree": 0}, "on_each_pair's_order": {"agree": 0, "disagree": 0, "too_close_to_tell": 1}}, "r²SCAN against HSE06": {"on_each_member's_sign": {"agree": 2, "disagree": 0}, "on_each_pair's_order": {"agree": 0, "disagree": 0, "too_close_to_tell": 1}, "mean_difference": -0.01, "mean_absolute_difference_as_percent_of_the_mean_size": 5.7, "mean_absolute_difference_in_changes_between_members_as_percent_of_their_mean_size": null}, "PBEsol against HSE06": {"on_each_member's_sign": {"agree": 2, "disagree": 0}, "on_each_pair's_order": {"agree": 0, "disagree": 0, "too_close_to_tell": 1}, "mean_difference": -0.03, "mean_absolute_difference_as_percent_of_the_mean_size": 17.1, "mean_absolute_difference_in_changes_between_members_as_percent_of_their_mean_size": null}}}, {"quantity": "the change that the defect makes in an atom's Si 2p binding energy, in eV, with the defect in charge 0", "methods_and_checks": [{"for": ["0%: a dangling bond on Si, backed by two Si and one O, with Br (built at H102), 0.2 Å into the Si from interface 1: Si91, bonded to the added Br, with bonds to two Si, one Br and one O"], "about": "XPS binding energies by ΔSCF in VASP 6.6.1, with plane waves to 420 eV and PAW potentials, in the screened hybrid HSE06, the meta-GGA r²SCAN and the GGA PBEsol, each self-consistent. A binding energy is the total energy with one core electron taken from one atom, less the ground state's, with the atoms held. The valence electrons relax about the hole. The hole is spherical and has no spin, and the other core electrons are frozen, so there are no multiplets, spin–orbit splittings, satellites or widths. The structures were relaxed beforehand in our DFT code's HSE06. The runs have the one k-point (¼, ¼, ¼). The electron leaves the cell, and the hole's periodic images are removed by this study's own solution of Komsa and Pasquarello's model, with the layers' calculated optical permittivities. That leaves a lone hole at its nearest interface, with the thick layer on each side going on for ever, and with any layer of under 8.5 Å between them as it is. No layer has free carriers. The defect has the lowest form that a search found near its site, from starts that were built by rule or proposed by learned potentials. It's named as it was built, and its bonds show what it became. Only a few of the added and near atoms have a hole. Most near ones were picked for a bond to an added atom or for the largest change of their potential in our DFT code, so they aren't typical. Each charge has the spin that a search for lower electronic states found in our DFT code, and keeps it with the hole. Of the charges that stayed at the defect, those given are up to three that HSE06 has lowest as the Fermi level crosses the gap of Si, with the one at its top, and the neutral one of a bare O vacancy. None under −4 was tried, and those over +4 only for some impurities and added protons. The defect's own images are removed by that model too, with static permittivities, and its cell is lined up with the clean stack at the far atoms. Each binding energy is calculated as a difference from the same line in a gas, and put on an absolute scale by the measured Si 2p at 107.3 eV in SiH₄ (as given in Ozaki, arXiv:1607.05544, 2016). A shift uses no measured value. The valence edge of Si is its bulk's, at the layer's middle in the clean stack, in each functional's own bands, and a crystal's includes spin–orbit coupling. Its distance from this cell's last filled level is our DFT code's, with r²SCAN's for PBEsol. A measurement from the Fermi level is higher by that level's height over the edge. Against measurements, this study's HSE06 values (r²SCAN's at metals) were off on average by 0.32 eV (28.4%) in 55 shifts of atoms at interfaces or defects (with the right sign in 50 of the 51 of 0.3 eV or more), 0.33 eV (12.1%) in 16 shifts between layers (with the right sign in 16 of the 16 of 0.3 eV or more) and 0.42 eV (42% of a typical shift of 1 eV) in 38 lines counted from another element's or from a metal's Fermi level. Our marks are 25% with nine right signs in ten for each of the first two groups, and 0.5 eV for the third. By those, the first misses. Without GeO₂'s values, whose miss led us to change Ge's PAW file, the first group was 0.29 eV (26.6%) off, and the first misses. 49 more measured values have no calculated one. A measured peak's assignment to a bonding is itself often inferred, and some were measured on another shell, as Ga's and Ge's 3d. Of the shifts in the first two groups, Si's 36 were 0.20 eV (10.8%) off. As a test of the frozen core, HSE06's shifts between gas molecules were set against all-electron ΔSCF in PySCF: Si 2p was, on average over 5 shifts, 0.26 eV (12%) too large. Each value is one atom's, in one small model, and atoms of one bonding differ by a few tenths of an eV in a glass. The core is frozen but for the hole."}, {"for": ["25%: a dangling bond on Si, backed by one Ge, one O and one Si, with Br (built at H102), 0.2 Å into the Si₀.₇₅Ge₀.₂₅ from interface 1: Si91, bonded to the added Br, with bonds to one Br, one Ge, one O and one Si"], "about": "XPS binding energies by ΔSCF in VASP 6.6.1, with plane waves to 420 eV and PAW potentials, in the screened hybrid HSE06, the meta-GGA r²SCAN and the GGA PBEsol, each self-consistent. A binding energy is the total energy with one core electron taken from one atom, less the ground state's, with the atoms held. The valence electrons relax about the hole. The hole is spherical and has no spin, and the other core electrons are frozen, so there are no multiplets, spin–orbit splittings, satellites or widths. The structures were relaxed beforehand in our DFT code's HSE06. The runs have the one k-point (¼, ¼, ¼). The electron leaves the cell, and the hole's periodic images are removed by this study's own solution of Komsa and Pasquarello's model, with the layers' calculated optical permittivities. That leaves a lone hole at its nearest interface, with the thick layer on each side going on for ever, and with any layer of under 8.5 Å between them as it is. No layer has free carriers. The defect has the lowest form that a search found near its site, from starts that were built by rule or proposed by learned potentials. It's named as it was built, and its bonds show what it became. Only a few of the added and near atoms have a hole. Most near ones were picked for a bond to an added atom or for the largest change of their potential in our DFT code, so they aren't typical. Each charge has the spin that a search for lower electronic states found in our DFT code, and keeps it with the hole. Of the charges that stayed at the defect, those given are up to three that HSE06 has lowest as the Fermi level crosses the gap of Si₀.₇₅Ge₀.₂₅, with the one at its top, and the neutral one of a bare O vacancy. None under −4 was tried, and those over +4 only for some impurities and added protons. The defect's own images are removed by that model too, with static permittivities, and its cell is lined up with the clean stack at the far atoms. Each binding energy is calculated as a difference from the same line in a gas, and put on an absolute scale by the measured Si 2p at 107.3 eV in SiH₄ (as given in Ozaki, arXiv:1607.05544, 2016). A shift uses no measured value. The valence edge of Si₀.₇₅Ge₀.₂₅ is its bulk's, at the layer's middle in the clean stack, in each functional's own bands, and a crystal's includes spin–orbit coupling. Its distance from this cell's last filled level is our DFT code's, with r²SCAN's for PBEsol. A measurement from the Fermi level is higher by that level's height over the edge. Against measurements, this study's HSE06 values (r²SCAN's at metals) were off on average by 0.32 eV (28.4%) in 55 shifts of atoms at interfaces or defects (with the right sign in 50 of the 51 of 0.3 eV or more), 0.33 eV (12.1%) in 16 shifts between layers (with the right sign in 16 of the 16 of 0.3 eV or more) and 0.42 eV (42% of a typical shift of 1 eV) in 38 lines counted from another element's or from a metal's Fermi level. Our marks are 25% with nine right signs in ten for each of the first two groups, and 0.5 eV for the third. By those, the first misses. Without GeO₂'s values, whose miss led us to change Ge's PAW file, the first group was 0.29 eV (26.6%) off, and the first misses. 49 more measured values have no calculated one. A measured peak's assignment to a bonding is itself often inferred, and some were measured on another shell, as Ga's and Ge's 3d. Of the shifts in the first two groups, Si's 36 were 0.20 eV (10.8%) off. As a test of the frozen core, HSE06's shifts between gas molecules were set against all-electron ΔSCF in PySCF: Si 2p was, on average over 5 shifts, 0.26 eV (12%) too large. Each value is one atom's, in one small model, and atoms of one bonding differ by a few tenths of an eV in a glass. The core is frozen but for the hole."}], "members": [{"member": "0%: a dangling bond on Si, backed by two Si and one O, with Br (built at H102), 0.2 Å into the Si from interface 1: Si91, bonded to the added Br, with bonds to two Si, one Br and one O", "HSE06": 0.65, "r²SCAN": 0.61, "PBEsol": 0.57}, {"member": "25%: a dangling bond on Si, backed by one Ge, one O and one Si, with Br (built at H102), 0.2 Å into the Si₀.₇₅Ge₀.₂₅ from interface 1: Si91, bonded to the added Br, with bonds to one Br, one Ge, one O and one Si", "HSE06": 0.64, "r²SCAN": 0.6, "PBEsol": 0.56}], "agreement": {"margin": 0.1, "all methods": {"on_each_member's_sign": {"agree": 2, "disagree": 0}, "on_each_pair's_order": {"agree": 0, "disagree": 0, "too_close_to_tell": 1}}, "r²SCAN against HSE06": {"on_each_member's_sign": {"agree": 2, "disagree": 0}, "on_each_pair's_order": {"agree": 0, "disagree": 0, "too_close_to_tell": 1}, "mean_difference": -0.04, "mean_absolute_difference_as_percent_of_the_mean_size": 6.2, "mean_absolute_difference_in_changes_between_members_as_percent_of_their_mean_size": null}, "PBEsol against HSE06": {"on_each_member's_sign": {"agree": 2, "disagree": 0}, "on_each_pair's_order": {"agree": 0, "disagree": 0, "too_close_to_tell": 1}, "mean_difference": -0.08, "mean_absolute_difference_as_percent_of_the_mean_size": 12.4, "mean_absolute_difference_in_changes_between_members_as_percent_of_their_mean_size": null}}}]}